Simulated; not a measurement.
{"formula": "LaY2Co4Ga2", "space_group": "C2/m", "property": "relaxed structure and formation energy", "method": {"name": "r²SCAN", "program": "dft", "known_error": "On magnetic metals in our tests, it missed measured formation enthalpies by 0.08 eV per atom and volumes by 2% on average. Its competing phases and elements may have used any of our builds. Put on one zero, their energies agreed within 0.13 meV per atom in nine of ten, but about one magnetic run in fifty ended in another state."}, "notes": ["A learned potential took the relaxation's first steps, and DFT finished it. No distortion of lower symmetry was looked for, except any that an order of spins or orbitals brings, so the crystal may be unstable against one.", "The hull is built from a list of measured and predicted phases of these elements, in the same method. Most of those were relaxed by a learned potential and then loosely by DFT, which in a few left the potential's cell as it was.", "In our tests the cohesive energies of 22 transition metals missed by 0.4 eV per atom on average, and a compound carries its elements' errors in proportion.", "The states at the Fermi level are averaged over about 0.1 eV.", "A label such as Co1 counts that element's sites, in the structure's order.", "Our list of phases has no other structure of this formula, so none was compared.", "r²SCAN puts the magnetic metals Cr, Fe and Co too low in energy beside many of their compounds, so one that has been made can seem unstable, most of all where that element is among its competing phases. In our tests, the formation energies of CoSb, Co₂P, Zr₂Co, HfCo₂, FeGe, FeSi and Cr₃Si lay about 0.1 to 0.2 eV per atom above measured ones, but those of Pt's alloys with Cr or Fe (CrPt₃, FePt, FePt₃ and Fe₃Pt) lay about as far below.", "r²SCAN can give a metal moments that are too large, or that the real one lacks, and can choose the wrong order."], "values": {"formation_energy_eV_per_atom": -0.296, "energy_above_hull_meV_per_atom": 88, "cohesive_energy_eV_per_atom": 4.38, "band_gap_eV": 0.0, "states_at_fermi_level_per_eV_per_atom": 0.59, "unenhanced_sommerfeld_coefficient_mJ_per_K2_per_mol_of_atoms": 1.4, "density_g_per_cm3": 6.78, "volume_Å3_per_atom": 18.83, "magnetic_order": "ferromagnetic", "kind_of_order_is_decided_in_this_method": true, "net_moment_μB_per_formula_unit": 5.24, "dimensions_of_bonding": 3, "is_polar": false, "nearest_neighbours_Å": {"Co–Co": 2.36, "Co–Ga": 2.45, "La–Co": 2.68, "Y–Co": 2.94}, "neighbours": {"La": "8 Co (2 at 2.68, 2 at 3.27 and 4 at 3.35 Å, the nearest two 180° apart), 6 Ga (2 at 3.49 and 4 at 3.51 Å) and 4 Y at 3.75 Å", "Y": "6 Co at 2.94 to 3.03 Å, 4 Ga (1 at 3.02, 1 at 3.11 and 2 at 3.33 Å), 3 Y (1 at 3.46 and 2 at 3.52 Å) and 2 La at 3.75 Å", "Co1": "2 Co at 2.36 and 2.60 Å, 2 Ga at 2.49 Å, 5 Y (2 at 2.94, 2 at 2.99 and 1 at 3.02 Å) and 1 La at 3.27 Å", "Co2": "3 Co (2 at 2.44 and 1 at 2.60 Å), 3 Ga (2 at 2.45 and 1 at 2.46 Å), 3 La (1 at 2.68 and 2 at 3.35 Å) and 1 Y at 3.03 Å", "Ga": "5 Co (2 at 2.45, 1 at 2.46 and 2 at 2.49 Å) and 4 Y (1 at 3.02, 1 at 3.11 and 2 at 3.33 Å)"}, "lowest_mixture_of_other_formulas": [{"formula": "Y3Co8", "space_group": "Im-3m", "share_of_atoms": 0.342, "formation_energy_eV_per_atom": -0.14, "structure_is_by_analogy": true}, {"formula": "LaGa", "space_group": "Cmcm", "share_of_atoms": 0.222, "formation_energy_eV_per_atom": -0.69, "structure_is_from": "the Materials Project"}, {"formula": "YGa", "space_group": "Cmcm", "share_of_atoms": 0.222, "formation_energy_eV_per_atom": -0.764, "structure_is_from": "the Materials Project"}, {"formula": "YCo11", "space_group": "I4_1/amd", "share_of_atoms": 0.213, "formation_energy_eV_per_atom": -0.06, "structure_is_from": "our own calculations"}], "energy_above_that_mixture_meV_per_atom": 88}, "structure": {"cell": {"a": 10.293, "b": 4.193, "c": 8.005, "beta": 101.2}, "sites": [["La", "2a", 0, 0, 0], ["Y", "4i", 0.3733, 0, 0.6142], ["Co", "4i", 0.0821, 0, 0.6253], ["Co", "4i", 0.2413, 0, 0.921], ["Ga", "4i", 0.3253, 0, 0.2303]], "relaxed_in": "r²SCAN", "before_relaxation": {"source": "a calculated one from the Open Quantum Materials Database", "space_group": "C2/m", "cell": {"a": 9.911, "b": 4.115, "c": 8.153, "beta": 98.82}, "sites": [["La", "2a", 0, 0, 0], ["Y", "4i", 0.3712, 0, 0.6201], ["Co", "4i", 0.0797, 0, 0.6206], ["Co", "4i", 0.2529, 0, 0.9192], ["Ga", "4i", 0.3212, 0, 0.2293]]}}, "notes_on_the_results": {"notes": ["The formation energy is relative to double hcp La, hcp Y (ferromagnetic in r²SCAN, unlike the real metal; the moments lower that metal by about 40 meV per Y atom), ferromagnetic fcc Co (lower in r²SCAN than its usual form) and α-Ga."]}, "run_times": {"relaxation_and_ground_state": ["The learned potential PET-OMat, first guess at the structure, which DFT may not use (9 atoms): 10 s on 4 vCPUs (AMD EPYC).", "r²SCAN single point, 2 runs (9 atoms): 13 s (200 k-points, light settings) and 14 s (60 k-points, spin-polarised) on 4 vCPUs (AMD EPYC).", "r²SCAN single point, 30 runs (spin-polarised): from 8 s (9 atoms, 200 k-points, light settings) to 47 s (18 atoms, 288 k-points) on 16 vCPUs, summing to 11 min.", "r²SCAN relaxation, 4 runs (spin-polarised): from 31 s (9 atoms, 240 k-points, 9 steps) to 2.3 min (18 atoms, 144 k-points, 9 steps) on 16 vCPUs (AMD EPYC), summing to 4.5 min.", "r²SCAN single point, 2 runs (spin-polarised, light settings): 3.4 min (9 atoms, 200 k-points) and 3.4 min (18 atoms, 120 k-points) on 16 vCPUs (AMD EPYC).", "r²SCAN single point with band energies (9 atoms, 576 k-points, bands at 369 k-points, spin-polarised): 33 s on 16 vCPUs (AMD EPYC).", "Together these used 6.2 vCPU-hours."]}}